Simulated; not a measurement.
{"formula": "CrRh4CuGa2", "space_group": "P4/mmm", "property": "magnetocrystalline anisotropy and orbital moments", "method": {"name": "r²SCAN with spin–orbit coupling, in the projected form, by second variation, summed by tetrahedra", "program": "dft", "known_error": "On 20 ferromagnetic metals in our tests, given their measured structures and orders, it had the measured easy direction for 16 and the anisotropy constant within a factor of two for 10, but another order can reverse its sign. r²SCAN has no unique form for spins that can tilt. On 60 random magnets with small cells, in the DFT code but with smearing, older PAW data and coarser k-meshes, the spin–orbit part in its multicollinear form, which we trust less, differed from the projected form's by a median of 21%, and had the other sign for 6. In the projected form, second variation came within 10% of self-consistent runs for 56 of the 58 of those that had both."}, "notes": ["In the calculated order, spins are opposed in half of the Cr–Cr pairs at 4.21 Å and in all at 5.95 Å. The real crystal's pattern can be another.", "The anisotropy is for 0 K, and includes the dipolar energy. We haven't tested the orbital moments against measurements.", "The remaining notes are on the crystal's structure and ground state.", "r²SCAN can give a metal moments that are too large, or that the real one lacks, and can choose the wrong order."], "values": {"anisotropy_constant_MJ_per_m3": 0.43, "anisotropy_energy_meV_per_magnetic_atom": 0.28, "easy_axis": "a", "hard_axis": "b", "direction_is_clear_of_the_k_point_error": true, "orbital_moments_μB": {"spins along a": {"Cr": 0.001, "Rh": 0.004}, "spins along c": {"Cr": 0.005, "Rh": 0.003}}}, "structure": {"cell": {"a": 4.205, "c": 6.003}, "sites": [["Cr", "1a", 0, 0, 0], ["Rh", "4i", 0, 0.5, 0.2491], ["Cu", "1d", 0.5, 0.5, 0.5], ["Ga", "1b", 0, 0, 0.5], ["Ga", "1c", 0.5, 0.5, 0]], "relaxed_in": "r²SCAN", "starting_structure": "a calculated one from the Open Quantum Materials Database"}, "ground_state": {"method": "r²SCAN", "program": "dft", "energy_above_hull_meV_per_atom": 0, "magnetic_order": "antiferromagnetic"}, "notes_on_the_results": {"notes": ["Spin–orbit coupling is added to the collinear state by second variation. In r²SCAN the spin moments within atomic spheres are Cr ±2.61; Rh ±0.04 and 0.00 μB.", "The easiest direction is a. Spins along c cost 0.284 meV per magnetic atom more, and along b, the hardest, 0.424. The barrier between the first two is K = 0.43 MJ/m³, to within about 0.03 from the k-points and how they are summed. The order has less symmetry than the crystal, and this is for the domain whose spins are reversed by the shortest step along b and kept by that along a.", "In meV per magnetic atom, the energy along c less that along a is made of +0.265 from spin–orbit coupling in second variation with smearing, +0.011 from removing the smearing and +0.009 from the dipolar fields between the atoms (without a sample's shape). Half the change in each element's spin–orbit energy is Cr +0.031, Rh +0.209, Cu +0.011, Ga −0.013. That splits what two elements cause together equally between them, and would add up to the first part if second order were exact.", "Orbital moments are means over a site's atoms, projected on orthogonalised (Löwdin) atomic orbitals, in second variation, and positive where parallel to the atom's spin.", "The dipolar part is summed over the spin density of the run without spin–orbit coupling. It leaves out each atom's field on itself, taking an atom to be all the points that lie nearest to it.", "In its projected form, r²SCAN sees the spin density only along the direction that is being tested, so a tilt of the spins away from that direction has no exchange field.", "The finest k-mesh has 2,000 points. The directions' energies are summed on it by tetrahedra, which have no smearing but converge more slowly with the k-mesh. The density, the spin and orbital moments and the elements' shares have a Gaussian smearing of 0.1 eV. The PAW data and the cutoff, of 528 eV, are the defaults of the DFT code."]}, "run_times": {"this_property": ["r²SCAN single point (16 atoms, 250 k-points, spin-polarised): 40 s on 8 vCPUs (Intel Xeon).", "NumPy and SciPy, dipolar sum over the spin density: 7 s on 8 vCPUs (Intel Xeon).", "r²SCAN single point with force-theorem magnetic anisotropy, continued from the converged state (16 atoms, 250 k-points, 2,000-point k-mesh for the non-self-consistent bands, spin-polarised): 9.0 min on 8 vCPUs (Intel Xeon).", "Together these used 78 vCPU-minutes."]}}